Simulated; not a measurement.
{"formula": "Cu5Ge", "space_group": "R32", "property": "optical response and colour of a metal", "method": {"name": "r²SCAN", "program": "dft", "known_error": "In our tests on 21 metals, its reflectance near 633 nm missed the measured one by 4 percentage points in the median, but by 19 to 28 in copper, TiN and AuAl₂, and in an earlier test by 38 in VN."}, "notes": ["The spectrum is that of independent particles, without local fields or spin–orbit coupling. The free electrons' damping isn't calculated, but taken as 0.1 eV. The transitions between bands are smeared by 0.1 eV, and their lifetimes, which would smooth peaks and dips, are left out.", "A reflectance is a flat surface's at normal incidence, and the colour is that of its mirror reflection in daylight. They and ε are means over polarisations. The film is free-standing and has that mean ε, and the sunlight is AM1.5G. The sphere is far smaller than the wavelength, and a value for a range is a mean over photon energy.", "r²SCAN puts the filled d bands of Cu too high, so any transitions from them begin too low, in a true metal by some tenths of an eV.", "The lowest plasmon is taken as the first energy at which ε₁ rises through zero with an ε₂ under 2, or under 5 if that zero is sharp. The strongest peak of energy loss can lie far higher. Over 8 eV ε₁ often grazes zero, so the plasmon can be many eV wide, and another zero could have counted. Its energy hasn't been tested against measurement."], "structure": {"cell": {"a": 4.46, "c": 12.546}, "sites": [["Cu", "6c", 0, 0, 0.1667], ["Cu", "9d", 0.3321, 0, 0], ["Ge", "3b", 0, 0, 0.5]], "relaxed_in": "r²SCAN", "starting_structure": "a calculated one, made by putting other elements into a structure from the Materials Project or the Crystallography Open Database and relaxing it with the learned potential PET-OMat"}, "values": {"unscreened_plasma_energy_of_free_electrons_eV": 6.39, "polarisation_of_plasmon_and_onset": "none, as they are those of the mean ε", "lowest_plasmon_eV": 14.46, "interband_onset_eV": null, "reflectance_percent": {"450 nm": 62, "550 nm": 65, "633 nm": 74, "650 nm": 76}, "permittivity_at_633_nm": {"ε1": -15, "ε2": 13}, "interband_ε2": {"0.5 eV": 103, "0.75 eV": 93, "1 eV": 51, "1.25 eV": 34, "1.5 eV": 22, "2 eV": 12, "3 eV": 8.2, "5 eV": 7.3}, "plasmonic_quality_−ε1/ε2_at_633_nm": 1.1, "colour_CIELAB": {"L*": 85, "a*": 3, "b*": 4, "C*": 5}, "sunlight_absorbed_by_an_opaque_piece_percent": 25, "daylight_through_a_10_nm_film_percent": 28, "width_of_hyperbolic_range_eV": 0.0, "absorption_of_a_small_sphere_in_water_um2_per_um3": {"400 to 700 nm": 20, "700 to 1350 nm": 2.5}, "mean_interband_ε2_from_800_to_2500_nm": 60}, "ground_state": {"method": "r²SCAN", "program": "dft", "energy_above_hull_meV_per_atom": 9, "magnetic_order": "none"}, "notes_on_the_results": {"notes": ["The free electrons' plasma energy is 6.39 eV (6.3 across c and 6.5 along c). With the transitions between bands, the lowest plasmon lies at 14.46 eV, where the mean ε₁ rises through zero and ε₂, with the free electrons' part, is 1.2.", "Up to 8 eV, the mean ε₂ of the transitions between bands has a local peak of 120 at 0.6 eV. It is already over 1 at 0.3 eV, the lowest energy that is looked at, so no onset is given. A clear window, in which it stays under 1 just above the plasmon, is looked for only where the plasmon lies under 5 eV.", "At 633 nm, depending on the polarisation, it reflects 75% across c and 72% along c, a contrast of 3 points.", "The absorption of a small sphere of it in water has no strong, clear peak between 0.5 and 5 eV, but rises to 65 μm² per μm³ by 5 eV. The sphere's plasmon needs ε₁ near −3.5 and a small ε₂."]}, "run_times": {"this_property": ["r²SCAN single point with independent-particle optics (6 atoms, 800 k-points, 24 empty bands): 14 min on 4 vCPUs (AMD EPYC)."]}}